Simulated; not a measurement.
{"formula": "Cr5Mn6Al", "space_group": "Cmmm", "property": "electric field gradients and quadrupole couplings", "method": {"name": "r²SCAN", "program": "dft", "known_error": "In our tests on 74 crystals, none a known magnet or with a U, 83 quadrupole couplings lay typically 10% from the measured ones, but small ones can be far off, and in four salts with nearly degenerate d orbitals Fe's Mössbauer splittings were mostly 1.6 to 3 times too large."}, "notes": ["The gradients are for atoms at rest. Vzz is the tensor's principal value of largest size. A coupling is the size of eQVzz/h, for the isotope's tabulated quadrupole moment Q (Stone, IAEA, INDC(NDS)-0833, 2021). A site's number counts its element's sites in the structure's order.", "The gradients are those of the magnetic state, whose order, uneven filling of the orbitals or slight distortion can give a site a gradient or an asymmetry that the structure's symmetry forbids. Where it makes a site's atoms differ, the largest is given. An NQR line leaves out the hyperfine field of that order, which would split it.", "The remaining notes are on the crystal's structure and ground state.", "r²SCAN puts the magnetic metals Cr, Fe and Co too low in energy beside many of their compounds, so one that has been made can seem unstable, most of all where that element is among its competing phases.", "r²SCAN can give a metal moments that are too large, or that the real one lacks, and can choose the wrong order.", "r²SCAN's large moments on Cr or Mn made several metals' volumes over 5% too large in our tests."], "values": {"sites": {"Cr1": {"Vzz_1e21_V_per_m2": 0.92, "asymmetry": 0.54, "isotope": "53Cr", "quadrupole_coupling_size_MHz": 3.35, "highest_NQR_line_MHz": 1.75}, "Cr2": {"Vzz_1e21_V_per_m2": -0.43, "asymmetry": 0.5, "isotope": "53Cr", "quadrupole_coupling_size_MHz": 1.56, "highest_NQR_line_MHz": 0.815}, "Cr3": {"Vzz_1e21_V_per_m2": -0.86, "asymmetry": 0.06, "isotope": "53Cr", "quadrupole_coupling_size_MHz": 3.1, "highest_NQR_line_MHz": 1.55}, "Mn1": {"Vzz_1e21_V_per_m2": 0.73, "asymmetry": 0.11, "isotope": "55Mn", "quadrupole_coupling_size_MHz": 5.85, "highest_NQR_line_MHz": 1.75}, "Mn2": {"Vzz_1e21_V_per_m2": 0.8, "asymmetry": 0.13, "isotope": "55Mn", "quadrupole_coupling_size_MHz": 6.36, "highest_NQR_line_MHz": 1.9}, "Al": {"Vzz_1e21_V_per_m2": 0.31, "asymmetry": 0.01, "Vzz_axis": "along c", "isotope": "27Al", "quadrupole_coupling_size_MHz": 1.09, "highest_NQR_line_MHz": 0.327}}}, "structure": {"cell": {"a": 4.272, "b": 12.836, "c": 6.214}, "sites": [["Cr", "2a", 0, 0, 0], ["Cr", "4i", 0, 0.3324, 0], ["Cr", "4j", 0, 0.3363, 0.5], ["Mn", "4l", 0, 0.5, 0.2402], ["Mn", "8n", 0, 0.1693, 0.2477], ["Al", "2d", 0, 0, 0.5]], "relaxed_in": "r²SCAN", "starting_structure": "a calculated one from the Alexandria database"}, "ground_state": {"method": "r²SCAN", "program": "dft", "energy_above_hull_meV_per_atom": 18, "magnetic_order": "ferrimagnetic"}, "notes_on_the_results": {"notes": ["By Löwdin's projections, Al's p orbital along the axis of Vzz holds 1.01 electrons, and the two across it 1.04 each on average. These counts move charge from anions to cations, so they compare only between sites with like neighbours, and to about 0.03 electron. In our tests an imbalance of under 0.2 electron followed the gradient poorly.", "At Cr1, Cr2, Cr3, Mn1 and Mn2, a coarser mesh of k-points may change the gradient by up to a quarter, or by 0.04 × 10²¹ V/m² where it is small."]}, "run_times": {"this_property": ["r²SCAN single point with electric field gradients, 2 runs (12 atoms, spin-polarised): 45 s (540 k-points) and 73 s (1,050 k-points) on 16 vCPUs (AMD EPYC).", "r²SCAN single point (12 atoms, 540 k-points, spin-polarised): 55 s on 16 vCPUs (AMD EPYC).", "Together these used 46 vCPU-minutes."]}}